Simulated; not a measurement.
{"formula": "Ag2HgSiSe4", "space_group": "I-42m", "property": "Seebeck coefficient against doping and temperature", "of": {"carriers": "electrons"}, "method": {"name": "Boltzmann equation at a constant relaxation time, on r²SCAN's bands with spin–orbit coupling and without rVV10", "program": "The DFT code and BoltzTraP2 26.3.1", "known_error": "In our tests on 18 doped crystals with gaps under 1 eV in r²SCAN, it missed 76 measured coefficients by 24 μV/K in the median, and nine in ten by under 100."}, "notes": ["BoltzTraP2 interpolated the bands from 179 k-points that symmetry leaves distinct, and misses further points near the edges by about 1 meV.", "The undoped values hang on the gap, and the coefficient above all on the assumption that electrons and holes have the same relaxation time. At 300 K they hold only for a perfect crystal, since a real one's defects can outnumber so few carriers.", "Each mass is that of one parabolic band with as many electrons and the same conductivity or Seebeck coefficient. Those are of the electrons alone, and count the undoped crystal's own among them.", "The values without an axis are for grains of all orientations side by side.", "While one sign of carrier conducts, the coefficient depends on how the relaxation time changes with energy, and not on its length. The second set of values has scattering in proportion to the density of states, which in doped crystals missed measurements by more, nearly always falling short, and sometimes had the wrong sign.", "Doping only moves the Fermi level in the static crystal's bands, which is crude at 10²¹ per cm³. Phonon drag and polarons are left out, and whether the crystal can be so doped or so heated isn't calculated.", "The remaining notes are on the crystal's structure and ground state.", "r²SCAN+rVV10 puts Cu's and Ag's filled d levels too high, so such a compound's gap is typically 0.6 to 1.1 eV too narrow, and can close."], "caution": "Some of these results are doubtful; see the notes after them.", "values": {"net_doping_per_cm3": [1e+18, 1e+19, 1e+20, 1e+21], "seebeck_coefficient_microvolt_per_K": {"300 K": [-190, -66, -27, null], "600 K": [-224, -125, -63, null], "900 K": [-149, -158, -99, null]}, "seebeck_coefficient_with_scattering_by_density_of_states_microvolt_per_K": {"300 K": [-132, -24, 9, null], "600 K": [-187, -60, 14, null], "900 K": [-141, -89, 7, null]}, "seebeck_coefficient_by_axis_microvolt_per_K": {"a": {"300 K": [-190, -65, -28, null], "600 K": [-217, -125, -67, null], "900 K": [-140, -158, -107, null]}, "c": {"300 K": [-191, -66, -23, null], "600 K": [-248, -125, -48, null], "900 K": [-179, -159, -73, null]}}, "conductivity_over_relaxation_time_1e18_per_ohm_m_s": {"300 K": [0.28, 2.1, 12, null], "600 K": [0.34, 2.0, 12, null], "900 K": [1.1, 2.0, 11, null]}, "conductivity_over_relaxation_time_by_axis_1e18_per_ohm_m_s": {"a": {"300 K": [0.32, 2.4, 13, null], "600 K": [0.39, 2.2, 13, null], "900 K": [1.2, 2.3, 13, null]}, "c": {"300 K": [0.21, 1.6, 8.4, null], "600 K": [0.25, 1.5, 8.0, null], "900 K": [0.76, 1.5, 7.3, null]}}, "undoped_seebeck_coefficient_microvolt_per_K": {"300 K": -422, "600 K": -200, "900 K": -141}, "undoped_seebeck_coefficient_with_scattering_by_density_of_states_microvolt_per_K": {"300 K": -507, "600 K": -231, "900 K": -148}, "undoped_seebeck_coefficient_by_axis_microvolt_per_K": {"a": {"300 K": -383, "600 K": -180, "900 K": -130}, "c": {"300 K": -558, "600 K": -268, "900 K": -177}}, "undoped_conductivity_over_relaxation_time_1e18_per_ohm_m_s": {"300 K": 0.0032, "600 K": 0.21, "900 K": 1.0}, "undoped_conductivity_over_relaxation_time_by_axis_1e18_per_ohm_m_s": {"a": {"300 K": 0.0038, "600 K": 0.25, "900 K": 1.2}, "c": {"300 K": 0.0022, "600 K": 0.15, "900 K": 0.7}}, "undoped_carriers_of_each_sign_per_cm3": {"300 K": 9900000000000000.0, "600 K": 8e+17, "900 K": 4.7e+18}, "fermi_level_above_the_conduction_band_bottom_eV": {"300 K": [0.02, 0.16, 0.49, null], "600 K": [-0.01, 0.14, 0.47, null], "900 K": [0.03, 0.11, 0.43, null]}, "conductivity_mass_in_electron_masses": {"300 K": [0.1, 0.13, 0.24, null], "600 K": [0.12, 0.14, 0.24, null], "900 K": [0.15, 0.16, 0.25, null]}, "seebeck_mass_in_electron_masses": {"300 K": [0.088, 0.1, 0.19, null], "600 K": [0.099, 0.11, 0.23, null], "900 K": [0.12, 0.13, 0.26, null]}, "highest_power_factor_over_relaxation_time_1e10_W_per_m_K2_s": {"300 K": 1.1, "600 K": 5.3, "900 K": 14}, "doping_at_that_power_factor_per_cm3": {"300 K": 2e+18, "600 K": 1e+20, "900 K": 1e+20}, "seebeck_coefficient_at_that_power_factor_microvolt_per_K": {"300 K": -136, "600 K": -64, "900 K": -98}, "with_a_coefficient_of_at_least_100_microvolt_per_K": {"highest_power_factor_over_relaxation_time_1e10_W_per_m_K2_s": {"600 K": 3.1, "900 K": 10}, "doping_at_that_power_factor_per_cm3": {"600 K": 1e+19, "900 K": 9e+19}, "seebeck_coefficient_at_that_power_factor_microvolt_per_K": {"600 K": -119, "900 K": -100}}, "gap_of_these_bands_eV": 0.35}, "structure": {"cell": {"a": 5.823, "c": 11.99}, "sites": [["Ag", "4d", 0, 0.5, 0.25], ["Hg", "2a", 0, 0, 0], ["Si", "2b", 0, 0, 0.5], ["Se", "8i", 0.2201, 0.2201, 0.3835]], "relaxed_in": "r²SCAN+rVV10", "starting_structure": "a calculated one, made by putting other elements into a structure from the Materials Project or the Crystallography Open Database and relaxing it with the learned potential PET-OMat"}, "ground_state": {"method": "r²SCAN+rVV10", "program": "dft", "energy_above_hull_meV_per_atom": 29, "magnetic_order": "none"}, "notes_on_the_results": {"notes": ["The undoped crystal's own electrons and holes change the coefficient by 10 μV/K or more up to 10¹⁸ per cm³ at 600 K and up to 10¹⁹ at 900 K, and the second set's often at heavier doping and lower temperature too. Those values hang on the gap, and on giving electrons and holes the same relaxation time. r²SCAN usually makes a gap too narrow. HSE06 gives these bands a gap of 0.94 eV.", "The bands have a gap of 0.35 eV, against a gap of 0.34 eV without spin–orbit coupling.", "Within 0.3 eV of their bottom, the conduction bands have minima at Γ (one valley).", "A null Seebeck coefficient at one doping is where the Fermi level would lie over 0.5 eV beyond the gap, which wasn't calculated.", "The highest power factor is sought among the dopings of 10¹⁷ to 10²¹ per cm³ that give the coefficient the carriers' own sign, and leave the Fermi level within 0.5 eV of the gap. At 600 and 900 K it is still rising at one of those limits. At 600 and 900 K its coefficient is under 100 μV/K in size, so the carriers' own conduction of heat would leave a poor thermoelectric."]}, "run_times": {"this_property": ["r²SCAN single point, 2 runs (8 atoms): 10 s (75 k-points) and 15 s (200 k-points) on 4 vCPUs (AMD EPYC).", "r²SCAN single point with band energies, 2 runs (8 atoms, 147 k-points): 14 s (bands at 7 k-points) and 26 s (bands at 71 k-points) on 4 vCPUs (AMD EPYC).", "r²SCAN+SOC single point with band energies, 4 runs (8 atoms, 5×5×5 k-mesh): from 12 s (bands at 15 k-points) to 43 s (bands at 105 k-points) on 16 vCPUs (AMD EPYC), summing to 96 s.", "BoltzTraP2, band interpolation and Boltzmann transport (8 atoms, 10 bands, 179 irreducible k-points): 11 s on 4 vCPUs (AMD EPYC).", "BoltzTraP2, band interpolation and search for valleys (8 atoms, 10 bands, 179 irreducible k-points): 8 s on 4 vCPUs (AMD EPYC).", "Together these used 31 vCPU-minutes."]}}